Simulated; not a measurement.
{"formula": "PbV2Cl6", "space_group": "P-31m", "property": "magnetocrystalline anisotropy and orbital moments", "method": {"name": "r²SCAN with spin–orbit coupling, in the projected form, by second variation", "program": "dft", "known_error": "On insulators with first-row d³ or high-spin d⁵ ions in our tests, it missed the measured anisotropy by up to 0.35 meV per magnetic atom. On eight of those in the DFT code, second variation missed by up to 0.13 meV, which was half of that crystal's measured value, and gave the wrong sign for one with a tiny anisotropy. r²SCAN has no unique form for spins that can tilt. On 60 random magnets with small cells, in the DFT code but with older PAW data and coarser k-meshes, the spin–orbit part in its multicollinear form, which we trust less, differed from the projected form's by a median of 21%, and had the other sign for 6. In the projected form, second variation came within 10% of self-consistent runs for 56 of the 58 of those that had both."}, "notes": ["Spin–orbit coupling is added to the collinear state by second variation. In r²SCAN the spin moments within atomic spheres are V ±2.45 μB. This calculation leaves out the U, so its moments and gap differ from the ground state's. Without spin–orbit coupling, and on a rough k-mesh, the gap is about 2.1 eV.", "With so heavy an element, second variation can be a third off a self-consistent result.", "The anisotropy is for 0 K, and includes the dipolar energy. We haven't tested the orbital moments against measurements.", "The remaining notes are on the crystal's structure and ground state.", "In our tests on five chlorides and bromides, the gap in r²SCAN with a U was up to 1.5 eV too narrow.", "With spin–orbit coupling a gap in r²SCAN+U+rVV10 is usually too narrow, so it needn't be nearer the real one than the gap without.", "r²SCAN+U+rVV10 can choose the wrong magnetic order, or give one to a crystal that really has none."], "caution": "Some of these results are doubtful; see the notes after them.", "structure": {"cell": {"a": 6.419, "c": 6.209}, "sites": [["Pb", "1a", 0, 0, 0], ["V", "2d", "1/3", "2/3", 0.5], ["Cl", "6k", 0.365, 0, 0.2714]], "relaxed_in": "r²SCAN+U+rVV10 (U = 1 eV on V)", "starting_structure": "a calculated one from the Alexandria database"}, "values": {"anisotropy_constant_MJ_per_m3": -0.0044, "anisotropy_energy_meV_per_magnetic_atom": -0.003, "easy_plane_at_right_angles_to": "c", "direction_is_clear_of_the_known_error": false, "orbital_moments_μB": {"spins along c": {"V": -0.034}, "spins along [1 −1 0]": {"V": -0.032}}}, "ground_state": {"method": "r²SCAN+U+rVV10", "program": "dft", "energy_above_hull_meV_per_atom": 33, "magnetic_order": "antiferromagnetic"}, "notes_on_the_results": {"notes": ["In the calculated order, spins are opposed in all of the V–V pairs at 3.71 Å. The real crystal's pattern can be another.", "The spins come out lying in the plane at right angles to c. Along c they cost 0.0030 meV per magnetic atom more, so K = −0.0044 MJ/m³. K is less than semilocal functionals usually miss by in an insulator, so which direction is easier isn't settled.", "In meV per magnetic atom, the energy along [1 −1 0] less that along c is made of −0.0167 from spin–orbit coupling in second variation and +0.0137 from the dipolar fields between the atoms (without a sample's shape). Half the change in each element's spin–orbit energy is Pb −0.0083, V −0.0124, Cl +0.0006. That splits what two elements cause together equally between them, and would add up to the first part if second order were exact.", "Orbital moments are means over a site's atoms, projected on orthogonalised (Löwdin) atomic orbitals, in second variation, and positive where parallel to the atom's spin.", "The dipolar part is summed over the spin density of the run without spin–orbit coupling. It leaves out each atom's field on itself, taking an atom to be all the points that lie nearest to it.", "In its projected form, r²SCAN sees the spin density only along the direction that is being tested, so a tilt of the spins away from that direction has no exchange field.", "The finest k-mesh has 256 points, with a smearing of 0.05 eV. The directions are compared by their free energies at that smearing. The PAW data and the cutoff, of 429 eV, are the defaults of the DFT code."]}, "run_times": {"this_property": ["r²SCAN single point (18 atoms, 32 k-points, spin-polarised): 8 s on 4 vCPUs (Intel Xeon).", "NumPy and SciPy, dipolar sum over the spin density: 9 s on 4 vCPUs (Intel Xeon).", "r²SCAN single point with force-theorem magnetic anisotropy, continued from the converged state, 2 runs (18 atoms, 32 k-points, spin-polarised): 56 s and 2.0 min (256-point k-mesh for the non-self-consistent bands) on 4 vCPUs (Intel Xeon).", "Together these used 13 vCPU-minutes."]}}